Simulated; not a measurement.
{"formula": "FeTiAsO6", "space_group": "P-31c", "property": "band gap and magnetic moments under pressure", "method": {"name": "r²SCAN+U (U = 2.5 eV on Fe and 1.4 eV on Ti), from cells of slightly less and more volume with the shape and atoms relaxed, at 0 K", "program": "dft", "known_error": "In our tests of r²SCAN on nine mostly stiff crystals without moments, the gap's dE/d ln V was on average 1.0 eV from the measured one and its dE/dP 7 meV per GPa, though a soft crystal's error per GPa can be many times that, and those tests say nothing of a magnet's slopes."}, "notes": ["The remaining notes are on the crystal's structure and ground state.", "In our tests on oxides, the gap in r²SCAN with a U missed measured ones by 0.5 eV on average, and was about as often too wide as too narrow.", "r²SCAN+U can choose the wrong magnetic order, or give one to a crystal that really has none."], "structure": {"cell": {"a": 4.897, "c": 8.7}, "sites": [["Fe", "2b", 0, 0, 0], ["Ti", "2c", "1/3", "2/3", 0.25], ["As", "2d", "2/3", "1/3", 0.25], ["O", "12i", 0.0187, 0.3586, 0.633]], "relaxed_in": "r²SCAN+U (U = 2.5 eV on Fe and 1.4 eV on Ti)", "starting_structure": "a calculated one from the Alexandria database"}, "values": {"gap_slope_with_pressure_meV_per_GPa": 14.1, "gap_slope_with_log_volume_eV": -2.76, "least_direct_gap_slope_with_log_volume_eV": -3.09, "log_moment_slope_with_log_volume": 0.02, "hydrostatic_bulk_modulus_GPa": 196}, "ground_state": {"method": "r²SCAN+U", "program": "dft", "energy_above_hull_meV_per_atom": 70, "band_gap_eV": 2.21, "magnetic_order": "antiferromagnetic"}, "notes_on_the_results": {"notes": ["With 2% less and more volume (steps of 0.02 in ln V), and the shape and atoms relaxed, in the same magnetic order, the pressure changes by +4.09 and −3.74 GPa, which is a bulk modulus of 196 GPa. Each 1% of volume changes a by 0.25% and c by 0.51%.", "The r²SCAN+U gap changes by +54 meV when squeezed and by −57 meV when stretched, so dE/d ln V is −2.76 eV and dE/dP is 14.1 meV per GPa.", "The least direct gap changes by +59 meV when squeezed and by −64 meV when stretched, so its dE/d ln V is −3.09 eV and its dE/dP is 15.8 meV per GPa.", "The integral of the spin density's size, which is 0.54 μB per atom, changes by −0.05% when squeezed and by +0.04% when stretched, so d ln m/d ln V is 0.02."]}, "run_times": {"this_property": ["r²SCAN+U relaxation in a fixed cell, 5 runs (18 atoms, 320 k-points, spin-polarised): from 20 s (1 step) to 29 s (3 steps) on 16 vCPUs (AMD EPYC), summing to 2.1 min.", "r²SCAN+U single point with band energies, 3 runs (18 atoms, 320 k-points, bands at 31 k-points, spin-polarised): 15 to 17 s each on 16 vCPUs (AMD EPYC), summing to 47 s.", "Together these used 46 vCPU-minutes."]}}